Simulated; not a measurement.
{"formula": "CePdTl", "space_group": "P-62m", "property": "surface energy and work function", "of": {"face": "(0 0 0 1)", "terminations": ["Pd2Tl3, with Ce3Pd at 1.98 Å beneath it as cut", "Ce3Pd, with Pd2Tl3 at 1.98 Å beneath it as cut"]}, "method": {"name": "r²SCAN on a slab", "program": "dft", "known_error": "In our r²SCAN tests on four faces of Fe and Ni, work functions were 0.25 to 1.0 eV too low, and Fe's mean surface energy matched measurement; other magnets' are untested."}, "notes": ["The slab was started in the crystal's magnetic order, and no other was tried at the face.", "Its f electrons can settle in other orbitals than the crystal's, which isn't checked directly. In our tests that moved a metal's surface energy by about 0.1 J/m², and made an oxide's far too high.", "The surface stress is rough: in our test on one face of a metal, it went from 0.8 to 1.9 N/m with the mesh and the thickness.", "The moments are sizes, for each element's outermost atoms, however deep those lie. Each is within a sphere whose radius is about 0.4 of its atom's shortest bond, so a change in that bond at the face changes the value by that alone.", "The cut breaks 16.6 Ce–Tl (3.29 to 3.46 Å), 11.1 Ce–Pd (3.11 Å), 5.5 Ce–Ce (3.97 Å) and 5.5 Pd–Tl (2.86 Å) bonds per nm², for the two new faces together.", "The slab's two sides differ, so its energy and stress are their means, and any pair of numbers is in the order of the terminations.", "The slab is bare and stoichiometric. A learned potential (PET-OMat) chose its cut and starting positions, from which r²SCAN relaxed it, with its middle held. A reconstruction may have been missed, and no other thickness was tried.", "The values leave out spin–orbit coupling.", "The remaining notes are on the crystal's structure and ground state.", "r²SCAN leaves the 4f electron of trivalent Ce at the Fermi level, which can make an insulator a metal. A partly filled 4f shell has several states in r²SCAN, and a calculation can end in one that is up to 0.1 eV per atom above the lowest.", "r²SCAN can give a metal moments that are too large, or that the real one lacks, and can choose the wrong order."], "caution": "Some of these results are doubtful; see the notes after them.", "structure": {"cell": {"a": 7.914, "c": 3.966}, "sites": [["Ce", "3f", 0.4079, 0, 0], ["Pd", "1a", 0, 0, 0], ["Pd", "2d", "1/3", "2/3", 0.5], ["Tl", "3g", 0.7401, 0, 0.5]], "relaxed_in": "r²SCAN", "starting_structure": "a measured one from the Crystallography Open Database", "slab": {"atoms": 36, "thickness_A": 15.9, "surface_cell": {"a": 7.91, "b": 7.91, "gamma": 120.0}}}, "values": {"mean_surface_energy_J_per_m2": 1.11, "work_function_eV": [3.94, 2.81], "mean_tensile_surface_stress_averaged_over_directions_N_per_m": 0.8, "outer_atoms_move_out_from_slab_middle_A": [{"Pd": -0.27, "Tl": 0.06}, {"Ce": -0.09, "Pd": -0.11}], "moment_within_spheres_of_topmost_atoms_μB": [{"Ce": 0.98}, {"Ce": 1.14}], "their_moment_within_spheres_in_the_crystal_μB": [{"Ce": 0.98}, {"Ce": 0.98}]}, "ground_state": {"method": "r²SCAN", "program": "dft", "energy_above_hull_meV_per_atom": 0, "magnetic_order": "antiferromagnetic", "kind_of_order_is_decided_in_this_method": false}, "notes_on_the_results": {"notes": ["Those differ slightly, which adds to the error of any difference between the runs, and can by itself fail a check.", "The remaining notes are on the crystal's structure and ground state.", "Learned potentials relaxed some other structures of this formula and put them higher, and DFT didn't calculate them, so one may still be lower.", "The magnetic order is undecided, since the lowest states are too close to rank with confidence.", "Spin–orbit coupling takes the ground state's density of states at the Fermi level from 0.86 to 1.25 per eV per atom. So large a change may come from a sharp peak, and is then unreliable."]}, "run_times": {"this_property": ["The learned potential PET-OMat, first guess at the structure, which DFT may not use (18 atoms): 10 s on 4 vCPUs (Intel Xeon).", "The learned potential PET-OMat, screening and relaxations of candidate slabs, 3 runs (at most 96 atoms): from 60 s (1 face) to 2.7 min (8 faces) on 16 vCPUs, summing to 5.0 min.", "r²SCAN relaxation in a fixed cell, 2 runs (spin-polarised, cell with vacuum): 25 min (36 atoms, 25 k-points, 8 steps) and 28 min (54 atoms, 15 k-points, 10 steps) on 16 vCPUs (AMD EPYC).", "r²SCAN single point, 3 runs (spin-polarised): from 8.9 min (36 atoms, 49 k-points, cell with vacuum) to 31 min (54 atoms, 28 k-points, cell with vacuum) on 16 vCPUs (AMD EPYC), summing to 50 min.", "r²SCAN relaxation in a fixed cell, with its SCF unconverged, 4 runs (spin-polarised, cell with vacuum): from 15 min (36 atoms, 25 k-points) to 2.3 h (54 atoms, 15 k-points) on 16 vCPUs (AMD EPYC), summing to 4.3 h.", "r²SCAN relaxation in a fixed cell, out of memory (54 atoms, 15 k-points, spin-polarised, cell with vacuum): 2 s on 32 vCPUs (Intel Xeon).", "r²SCAN relaxation in a fixed cell, 2 runs (36 atoms, 25 k-points, spin-polarised, cell with vacuum): 84 min (5 steps) and 2.7 h (6 steps) on 32 vCPUs.", "r²SCAN single point, with its SCF unconverged, 3 runs (spin-polarised): from 20 min (18 atoms, 490 k-points) to 57 min (36 atoms, 49 k-points, cell with vacuum) on 16 vCPUs (AMD EPYC), summing to 1.8 h.", "r²SCAN single point, 3 runs (spin-polarised): from 14 min (18 atoms, 490 k-points) to 2.2 h (36 atoms, 49 k-points, cell with vacuum) on 32 vCPUs, summing to 3.4 h.", "r²SCAN single point (18 atoms, 441 k-points, spin-polarised): 11 min on 16 vCPUs (AMD EPYC).", "Together these used 371 vCPU-hours.", "These runs were for 5 cuts of its faces together."]}}